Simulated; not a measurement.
{"formula": "TlAcTiS4", "space_group": "P2_1/m", "property": "Bader charges", "method": {"name": "r²SCAN+rVV10, with Bader's analysis of the density", "program": "our DFT code", "known_error": "In our tests on over 100 crystals, our DFT code's and VASP's mean charges of an element differed by 0.01 e in the median, and by about 0.3 e at most, in perchlorates, where our DFT code's match a calculation with all the electrons."}, "notes": ["Sites are numbered by element in the order of the structure's list, and are given only where an element's atoms differ by 0.05 e or more.", "A Bader charge is not an oxidation state: in a salt it's usually smaller, and in an alloy it also counts how the atoms share the space.", "Our own script averages the atoms' charges, and gives any maximum of the density on a bond between two like atoms of a non-metal or metalloid to those atoms.", "The values leave out spin–orbit coupling.", "The remaining notes are on the crystal's structure and ground state.", "The gap in r²SCAN+rVV10 is typically 20 to 30% too narrow, by our tests."], "values": {"mean_charges_e": {"Tl": 0.68, "Ac": 2.09, "Ti": 1.76, "S": -1.13}, "charges_of_unlike_sites_e": {"S1": -1.18, "S2": -1.11, "S3": -1.12}, "mean_basin_volumes_Å3": {"Tl": 31.3, "Ac": 24.5, "Ti": 9.9, "S": 31.7}}, "structure": {"cell": {"a": 7, "b": 6.67, "c": 8.672, "beta": 108.02}, "sites": [["Tl", "2e", 0.2098, 0.25, 0.4323], ["Ac", "2e", 0.264, 0.25, 0.944], ["Ti", "2e", 0.706, 0.25, 0.7997], ["S", "2e", 0.8949, 0.25, 0.0633], ["S", "2e", 0.9092, 0.25, 0.6436], ["S", "4f", 0.5083, 0.0081, 0.2349]], "relaxed_in": "r²SCAN+rVV10", "starting_structure": "a calculated one from the Alexandria database"}, "ground_state": {"method": "r²SCAN+rVV10", "program": "our DFT code", "energy_above_hull_meV_per_atom": 32, "magnetic_order": "none"}, "run_times": {"this_property": ["Our DFT code, r²SCAN+rVV10 single point with Bader charges (14 atoms, 96 k-points): 23 s on 16 vCPUs (Intel Xeon)."]}}